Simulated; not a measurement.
{"formula": "CuAuZn", "space_group": "I4mm", "property": "optical response and colour of a metal", "method": {"name": "r²SCAN", "program": "dft", "known_error": "In our tests on 21 metals, its reflectance near 633 nm missed the measured one by 4 percentage points in the median, but by 19 to 28 in copper, TiN and AuAl₂, and in an earlier test by 38 in VN."}, "notes": ["The spectrum is that of independent particles, without local fields or spin–orbit coupling. The free electrons' damping isn't calculated, but taken as 0.1 eV. The transitions between bands are smeared by 0.1 eV, and their lifetimes, which would smooth peaks and dips, are left out.", "A reflectance is a flat surface's at normal incidence, and the colour is that of its mirror reflection in daylight. They and ε are means over polarisations. The film is free-standing and has that mean ε, and the sunlight is AM1.5G. The sphere is far smaller than the wavelength, and a value for a range is a mean over photon energy. The dip is the lowest clear local minimum from 390 to 750 nm, and its place is only rough.", "r²SCAN puts the filled d bands of Cu and Au too high, so any transitions from them begin too low, in a true metal by some tenths of an eV.", "The lowest plasmon is taken as the first energy at which ε₁ rises through zero with an ε₂ under 2, or under 5 if that zero is sharp."], "structure": {"cell": {"a": 3.129, "c": 8.687}, "sites": [["Cu", "2a", 0, 0, 0], ["Au", "2a", 0, 0, 0.3225], ["Zn", "2a", 0, 0, 0.6446]], "relaxed_in": "r²SCAN", "starting_structure": "a calculated one from the Alexandria database"}, "values": {"unscreened_plasma_energy_of_free_electrons_eV": 9.03, "polarisation_of_plasmon_and_onset": "none, as they are those of the mean ε", "lowest_plasmon_eV": null, "interband_onset_eV": null, "reflectance_percent": {"450 nm": 50, "550 nm": 81, "633 nm": 87, "650 nm": 87}, "permittivity_at_633_nm": {"ε1": -17, "ε2": 5.7}, "dip_in_reflectance": {"wavelength_nm": 400, "reflectance_percent": 40}, "interband_ε2": {"0.5 eV": 14, "0.75 eV": 14, "1 eV": 17, "1.25 eV": 14, "1.5 eV": 7.5, "2 eV": 4.4, "3 eV": 6.2, "5 eV": 5.0}, "plasmonic_quality_−ε1/ε2_at_633_nm": 3.0, "colour_CIELAB": {"L*": 91, "a*": -2, "b*": 25, "C*": 25}, "sunlight_absorbed_by_an_opaque_piece_percent": 19, "daylight_through_a_10_nm_film_percent": 48, "width_of_hyperbolic_range_eV": 0.0, "absorption_of_a_small_sphere_in_water_um2_per_um3": {"400 to 700 nm": 30, "700 to 1350 nm": 1.4}, "mean_interband_ε2_from_800_to_2500_nm": 14}, "ground_state": {"method": "r²SCAN", "program": "dft", "energy_above_hull_meV_per_atom": 21, "magnetic_order": "none"}, "notes_on_the_results": {"notes": ["The free electrons' plasma energy is 9.03 eV (9.0 across c and 9.1 along c). The mean ε₁ first rises through zero at 10.51 eV, but with an ε₂ of 2.5 that is too damped to count as a plasmon. With such a loss a zero counts only if its width is under a fifth of its energy, and this one's width is more than that energy. The mean ε has no plasmon up to 21 eV.", "Up to 8 eV, the mean ε₂ of the transitions between bands has local peaks of 19 at 1.1 eV and 8.7 at 3.6 eV. It is already over 1 at 0.3 eV, the lowest energy that is looked at, so no onset is given.", "Between 0.5 and 5 eV, a small sphere of it in water absorbs with its most prominent peak at 2.56 eV, where its cross-section for each volume is 52 μm² per μm³ and ε is −4.4 + 4.1i for the polarisation that absorbs most. By 5 eV that cross-section has risen further, to 91. The sphere's plasmon needs ε₁ near −3.5 and a small ε₂.", "From 3.00 eV to 3.66 eV, ε₁ is negative for one polarisation and positive for another, and that is the widest of several such stretches. But to count as hyperbolic it has to be larger in size than ε₂ in both, and no such range is 0.05 eV wide. Within that stretch it comes nearest at 3.14 eV, where ε is −2.8 + 7.6i across c and 2.0 + 5.5i along c."]}, "run_times": {"this_property": ["r²SCAN single point with independent-particle optics (3 atoms, 1,600 k-points, 800-point k-mesh for the optics, 40 bands, k·p interpolation between the k-points): 29 s on 4 vCPUs (AMD EPYC)."]}}